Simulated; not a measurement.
{"material": "amorphous La₄₁Hf₄₀Al₁₉ oxide", "family": "amorphous high-κ oxides", "design": {"base": "La", "second": "Al", "second_percent": 19, "third": "Hf", "third_percent": 40, "fourth": null, "fourth_percent": 0, "nitrogen": 0}, "nominal_atomic_percent": {"Al": 7.04, "Hf": 14.81, "La": 15.19, "O": 62.96}, "method": "One cell of this glass, which learned potentials quenched from the melt and DFT then relaxed. One cell's values scatter about the glass's. Springs kept the hot anions from pairing. So fast a quench leaves more disorder than a real glass has, and the composition may really crystallise or unmix. VASP then calculated the cells in r²SCAN+rVV10 at one k-point, without spin. A cell counts as relaxed if no force is over 0.15 eV/Å. A learned potential proposes how the ions follow a strain or a field, and directions in which it slides are pinned. That can leave one cell's modulus a fifth too high. The moduli are Voigt's averages, an upper bound. Neighbours are counted within 1.32 times the cation's usual distance to its three nearest anions, and their means are over the cations. The mean bond length averages each kind of bond's median. The formation energy is from the elements' crystals and molecules, whose runs had their own cutoff and k-meshes, with no correction. The electrons' responses are plain r²SCAN's. The spectrum is of independent electrons on a finer mesh, with the empty bands raised by HSE06's shift. Tauc's line is fitted where α is 30,000 to 200,000 per cm, and no gap is given where it ends well below the cells' lowest transitions. The index is at 633 nm, from ε∞ in a finite field, with that spectrum's dispersion.", "check_against_measurements": {"summary": "Against measurements on dense films and bulk glasses of oxides and oxynitrides, this method's mean error, and its root-mean-square error in a change, were: density 1% low and 5% (45 cases); Young's modulus 18% low and 21% (29 cases); index 1% high and 3% (34 cases); dielectric constant κ 3% low and 37% (76 cases); Tauc gap 13% low and 23% (31 cases, and 1 with no value). Over amorphous materials of all sorts, they were 1% high and 2% for 50 bond lengths, and 1% high and 13% for 53 coordination numbers. No formation energy or thermal conductivity was compared.", "properties": {"density": {"bar": "met", "least_change_taken_as_resolved": "12%"}, "Young's modulus": {"bar": "missed, with an error in a change of 21% (23% among films), against a bar of 11% and 64% for predicting no change", "least_change_taken_as_resolved": "26%"}, "refractive index": {"bar": "missed, with an error in a change of 4.1% among films, against a bar of 3.5% and 19% for predicting no change", "least_change_taken_as_resolved": "7%"}, "dielectric constant κ": {"bar": "missed, with an error in a change of 37% (45% among films), against a bar of 15% and 90% for predicting no change", "least_change_taken_as_resolved": "57%"}, "Tauc gap": {"bar": "missed, with an error in a change of 23%, against a bar of 9% and 39% for predicting no change", "least_change_taken_as_resolved": "26%"}, "mean bond length": {"bar": "missed, with an error in a change of 2.7% among films, against a bar of 2% and 22% for predicting no change", "least_change_taken_as_resolved": "4%"}, "mean coordination number": {"bar": "missed, with an error in a change of 13% (15% among films), against a bar of 10% and 69% for predicting no change", "least_change_taken_as_resolved": "17%"}}}, "known_limit": "In the comparison with measurements, five of nine films with much La or Zr had a calculated κ of 1.6 to 1.8 times the measured one, though two of LaLuO₃ had a third too little. So a rise in κ that comes from adding either may not be real.", "atoms_in_the_cell": {"Al": 7, "Hf": 15, "La": 15, "O": 63}, "density_g_per_cm3": 7.01, "youngs_modulus_gpa": 113.543, "mean_coordination": 6.216, "mean_bond_length_angstrom": 2.25, "formation_energy_ev_per_atom": -3.66, "static_dielectric_constant": 18.731, "refractive_index": 2.002, "tauc_gap_ev": 5.505, "bulk_modulus_gpa": 107.867, "shear_modulus_gpa": 42.861, "electronic_dielectric_constant": 3.901, "hse06_gap_between_levels_at_gamma_ev": 5.173, "failures": [], "structure_from_the_learned_potential": {"cubic_cell_side_angstrom": 11.246, "positions_angstrom": {"Al": [[3.455, 1.222, 10.196], [2.042, 8.611, 3.953], [1.226, 2.144, 1.998], [1.992, 6.94, 10.18], [10.231, 5.699, 0.131], [3.939, 1.185, 4.022], [9.534, 0.504, 1.205]], "Hf": [[10.617, 3.393, 4.809], [8.249, 8.887, 0.216], [7.6, 2.579, 4.099], [4.987, 7.195, 4.957], [8.737, 11.143, 9.179], [10.318, 7.573, 9.079], [8.037, 4.961, 6.465], [4.346, 6.613, 8.473], [1.396, 9.675, 8.389], [0.471, 0.196, 10.917], [5.65, 3.069, 9.156], [1.833, 3.9, 10.527], [3.319, 10.82, 1.868], [3.529, 9.899, 5.986], [4.468, 4.085, 5.691]], "La": [[5.261, 9.611, 9.724], [9.498, 3.076, 9.018], [7.112, 5.719, 10.443], [7.686, 8.477, 6.998], [10.464, 11.15, 5.51], [6.404, 0.968, 6.961], [2.18, 1.97, 7.286], [0.786, 5.414, 7.077], [4.451, 7.42, 1.27], [11.223, 8.571, 1.801], [7.789, 6.347, 3.023], [6.355, 1.144, 0.712], [6.962, 10.105, 3.631], [4.747, 3.873, 1.931], [1.478, 5.304, 2.862]], "O": [[0.31, 5.256, 4.87], [3.401, 9.226, 7.921], [2.456, 1.212, 2.973], [8.521, 8.451, 2.165], [9.421, 1.792, 4.372], [3.976, 0.609, 5.729], [7.363, 10.584, 10.795], [1.588, 10.657, 6.623], [11.123, 0.915, 1.738], [11.003, 10.783, 9.091], [2.35, 6.177, 8.596], [8.549, 9.779, 5.296], [1.091, 2.11, 11.185], [6.191, 5.702, 1.446], [2.554, 4.017, 6.219], [9.272, 7.158, 10.957], [9.109, 4.456, 10.92], [6.808, 2.928, 2.375], [10.803, 6.101, 1.718], [1.61, 10.289, 0.901], [2.363, 5.727, 0.172], [3.128, 10.002, 3.847], [7.385, 1.821, 9.169], [0.908, 8.362, 10.084], [8.954, 9.044, 9.267], [5.875, 7.84, 3.272], [4.619, 9.656, 0.896], [9.603, 1.151, 10.723], [0.115, 5.869, 10.004], [3.367, 2.94, 9.731], [4.401, 2.862, 4.107], [0.816, 3.493, 8.754], [9.806, 4.049, 6.783], [6.991, 10.388, 8.147], [4.735, 5.947, 6.583], [4.34, 5.533, 3.945], [5.054, 5.09, 9.402], [3.006, 7.924, 5.292], [6.544, 7.947, 11.191], [5.034, 0.358, 2.88], [7.128, 6.578, 5.409], [9.141, 0.769, 7.448], [7.351, 4.289, 8.284], [2.219, 7.644, 2.5], [5.432, 9.142, 5.747], [3.877, 1.087, 0.609], [10.029, 10.131, 0.495], [0.387, 9.15, 3.964], [0.4, 2.035, 5.899], [8.096, 0.378, 2.123], [2.338, 3.558, 1.43], [6.846, 0.9, 4.805], [6.028, 7.677, 8.529], [8.729, 4.432, 4.387], [2.203, 0.139, 9.573], [9.112, 6.538, 7.794], [5.897, 3.293, 11.111], [0.21, 8.227, 7.564], [4.957, 0.925, 9.338], [6.664, 3.62, 5.657], [3.702, 7.685, 10.212], [4.737, 2.838, 7.307], [0.335, 3.255, 3.067]]}}, "structure_relaxed_by_dft": {"cubic_cell_side_angstrom": 11.217, "positions_angstrom": {"Al": [[3.245, 1.229, 10.188], [1.969, 8.533, 3.963], [1.197, 2.128, 2.101], [2.088, 6.702, 10.618], [10.176, 5.789, 0.273], [3.808, 1.274, 3.967], [9.534, 0.776, 0.958]], "Hf": [[10.63, 3.343, 4.895], [8.22, 9.008, 0.165], [7.741, 2.372, 3.794], [5.027, 7.173, 4.959], [8.315, 0.106, 9.074], [10.442, 8.123, 9.166], [7.815, 4.736, 6.216], [4.236, 6.614, 8.451], [1.972, 9.216, 8.659], [0.585, 11.171, 10.764], [5.487, 3.115, 9.106], [1.732, 3.88, 10.279], [3.24, 10.787, 1.858], [3.531, 9.829, 5.89], [4.305, 4.132, 5.556]], "La": [[5.18, 9.683, 9.702], [9.419, 3.137, 8.876], [7.163, 5.899, 10.138], [7.672, 8.399, 7.06], [10.531, 11.071, 5.683], [6.125, 1.036, 6.724], [2.242, 1.991, 7.326], [0.66, 5.577, 7.068], [4.625, 7.494, 1.345], [10.973, 8.65, 1.996], [7.846, 6.185, 2.888], [6.128, 1.175, 0.887], [7.016, 9.977, 3.68], [4.575, 4.037, 1.682], [1.237, 5.297, 2.631]], "O": [[0.308, 5.243, 4.829], [3.746, 8.793, 7.686], [2.289, 1.104, 3.029], [8.449, 8.593, 2.131], [9.551, 1.653, 4.474], [3.899, 0.634, 5.633], [7.256, 10.721, 10.89], [1.906, 10.497, 6.97], [11.202, 1.24, 1.209], [0.054, 10.108, 9.112], [2.371, 5.663, 9.13], [8.577, 9.664, 5.334], [1.431, 1.682, 10.081], [6.283, 5.752, 1.289], [2.481, 4.085, 6.28], [9.492, 7.362, 10.913], [9.135, 4.642, 10.716], [6.521, 3.047, 2.425], [10.206, 6.143, 2.002], [1.463, 10.211, 1.094], [3.106, 5.835, 0.651], [3.119, 9.874, 3.771], [7.193, 1.837, 8.851], [0.912, 8.038, 10.41], [8.757, 9.268, 9.272], [5.969, 7.797, 3.28], [4.647, 9.765, 0.888], [9.5, 1.21, 10.433], [0.647, 5.512, 11.125], [3.43, 3.03, 9.648], [3.997, 2.989, 3.949], [0.516, 3.715, 8.686], [9.699, 4.129, 6.682], [6.764, 10.425, 8.017], [4.647, 5.936, 6.571], [4.394, 5.583, 3.888], [5.09, 5.145, 9.404], [3.02, 7.865, 5.228], [6.541, 8.046, 11.102], [4.924, 0.413, 2.897], [7.105, 6.485, 5.431], [9.361, 0.728, 7.542], [7.287, 4.356, 8.127], [1.895, 7.578, 2.521], [5.491, 9.168, 5.594], [3.686, 1.185, 0.663], [9.97, 10.272, 0.531], [0.376, 9.236, 4.153], [0.483, 2.012, 5.979], [8.251, 0.955, 2.118], [1.983, 3.374, 1.101], [6.902, 0.828, 4.672], [6.021, 7.527, 8.565], [8.697, 4.232, 4.24], [2.595, 10.709, 9.912], [9.389, 6.881, 7.983], [5.88, 3.184, 11.039], [0.753, 7.845, 7.774], [4.735, 0.948, 9.233], [6.558, 3.407, 5.447], [3.443, 7.854, 10.01], [4.661, 2.886, 7.181], [0.314, 3.201, 3.13]]}}, "run_times": ["melt and quench on the learned potential PET-MAD-S 1.6 (with VASP's single points, to correct its pressure), 6 runs (97 to 100 atoms): 7,228 to 10,594 s each on 4 vCPUs (AMD EPYC).", "r²SCAN+rVV10 relaxation in VASP, 6 runs (97 to 100 atoms): 462 to 8,307 s each on 16 vCPUs (AMD EPYC, Intel Xeon).", "r²SCAN response to a field in VASP, 4 runs (97 to 100 atoms): 1,168 to 3,442 s each on 16 vCPUs (AMD EPYC, Intel Xeon).", "r²SCAN+rVV10 force constants in VASP, 4 runs (97 to 100 atoms): 682 to 2,400 s each on 16 vCPUs (AMD EPYC, Intel Xeon).", "r²SCAN+rVV10 elastic constants in VASP, 6 runs (97 to 100 atoms): 1,092 to 4,280 s each on 16 vCPUs (AMD EPYC).", "HSE06 levels in VASP, 4 runs (97 to 100 atoms): 270 to 543 s each on 16 vCPUs (AMD EPYC, Intel Xeon).", "r²SCAN optical spectrum in VASP, 4 runs (97 to 100 atoms): 885 to 1,351 s each on 16 vCPUs (AMD EPYC, Intel Xeon)."]}